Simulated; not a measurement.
{"formula": "KSrF3", "space_group": "Pnma", "property": "relaxed structure and formation energy", "method": {"name": "r²SCAN", "program": "dft", "known_error": "On oxides and halides in our tests, it missed measured formation enthalpies by 0.07 eV per atom and volumes by 1% on average. Its competing phases and elements may have used any of our builds. Put on one zero, their energies agreed within 0.13 meV per atom in nine of ten, but about one magnetic run in fifty ended in another state."}, "notes": ["A learned potential took the relaxation's first steps, and DFT finished it. No distortion of lower symmetry was looked for, except any that an order of spins or orbitals brings, so the crystal may be unstable against one.", "The hull is built from a list of measured and predicted phases of these elements, in the same method. Most of those were relaxed by a learned potential and then loosely by DFT, which in a few left the potential's cell as it was.", "A label such as F1 counts that element's sites, in the structure's order.", "The formation energy is relative to bcc K, fcc Sr (ferromagnetic in r²SCAN, unlike the real metal; the moments lower that metal by about 8 meV per Sr atom) and F₂ molecules.", "The gap of a halide in r²SCAN is typically 25 to 35% too narrow, by our tests."], "values": {"formation_energy_eV_per_atom": -3.652, "energy_above_hull_meV_per_atom": 63, "cohesive_energy_eV_per_atom": 4.71, "band_gap_eV": 7.14, "gap_is_direct": true, "least_direct_gap_eV": 7.14, "density_g_per_cm3": 3.23, "volume_Å3_per_atom": 18.87, "magnetic_order": "none", "dimensions_of_bonding": 3, "is_polar": false, "nearest_neighbours_Å": {"Sr–F": 2.4, "K–F": 2.64}, "neighbours": {"K": "8 F (6 at 2.64 to 2.91 and 2 at 3.33 Å) [1 more F at 3.88 Å]", "Sr": "6 F (4 at 2.40 and 2 at 2.42 Å) [SrF₆ octahedron, angles 86 to 94°]", "F1": "2 Sr at 2.42 Å and 2 K at 2.64 and 2.70 Å", "F2": "2 Sr at 2.40 Å (144° apart) and 3 K (1 at 2.65, 1 at 2.91 and 1 at 3.33 Å)"}, "shortest_distances_of_other_pairs_Å": {"K–Sr": 3.7}, "lowest_mixture_of_other_formulas": [{"formula": "SrF2", "space_group": "Fm-3m", "share_of_atoms": 0.6, "formation_energy_eV_per_atom": -4.24, "structure_is_from": "the Materials Project"}, {"formula": "KF", "space_group": "Fm-3m", "share_of_atoms": 0.4, "formation_energy_eV_per_atom": -2.929, "structure_is_from": "the Materials Project"}], "energy_above_that_mixture_meV_per_atom": 63}, "structure": {"cell": {"a": 6.573, "b": 9.043, "c": 6.351}, "sites": [["K", "4c", 0.0546, 0.25, 0.4804], ["Sr", "4a", 0, 0, 0], ["F", "4c", 0.443, 0.25, 0.6203], ["F", "8d", 0.2041, 0.5655, 0.701]], "relaxed_in": "r²SCAN", "before_relaxation": {"source": "a guess, made by putting other elements into another crystal's structure, and relaxing or resizing it with learned potentials", "space_group": "Pnma", "cell": {"a": 6.544, "b": 9.093, "c": 6.387}, "sites": [["K", "4c", 0.0526, 0.25, 0.477], ["Sr", "4a", 0, 0, 0], ["F", "4c", 0.4458, 0.25, 0.6205], ["F", "8d", 0.2082, 0.5673, 0.7067]]}}, "notes_on_the_results": {"notes": ["Through its 6 F, Sr shares corners with 6 Sr (Sr–F–Sr 139 to 144°). That count leaves out K.", "Learned potentials relaxed some other structures of this formula and put them higher, and DFT didn't calculate them. The nearest is in space group Pm-3m, and is estimated to lie about 90 meV per atom higher.", "The relaxed crystal is itself among the listed phases, one built by analogy with a form of KCaF₃.", "No moments survive from a start with parallel spins.", "The band gap is direct, at Γ."]}, "run_times": {"relaxation_and_ground_state": ["The learned potential PET-MAD, first guess at the structure, which DFT may not use (20 atoms): 6 s on 4 vCPUs (AMD EPYC).", "r²SCAN single point, 2 runs (20 atoms): 15 s (24 k-points, spin-polarised) and 27 s (96 k-points) on 4 vCPUs (Intel Xeon).", "r²SCAN relaxation (20 atoms, 24 k-points, 5 steps): 18 s on 4 vCPUs (Intel Xeon).", "r²SCAN single point with band energies, 2 runs (20 atoms, 24 k-points): 7 s (bands at 28 k-points) and 11 s (bands at 66 k-points) on 16 vCPUs (Intel Xeon).", "Together these used 9.2 vCPU-minutes."]}}